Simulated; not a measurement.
{"film": "amorphous In–Zn oxide (In:Zn = 5:1)", "defect": "one H in an oxygen vacancy", "series": "Single H atoms in oxygen vacancies in amorphous In–Zn oxide (In:Zn = 5:1), from site to site", "method": "Plane-wave PAW DFT in our DFT code, at the one k-point (¼, ¼, ¼) and at the film's own fixed lattice. r²SCAN found the structures, with the middle of a smooth cutoff at 330 eV in the searches and then at 540 eV. HSE06, DD-PBE0 and HISS are single points at those structures, at 510 eV. DD-PBE0 has 1/ε∞ = 0.244 of exact exchange, by the film's calculated ε∞, and HISS is a double range-separated hybrid. An even number of electrons was relaxed without spin, and then tested for a lower magnetic state in r²SCAN, but in the hybrids only at saddles with a narrow gap. \"HSE06, relaxed\" is no single point, but has each structure converged again in HSE06. At each charge DFT relaxed starting structures about the site, and for a full shell that stayed there a learned potential proposed more. The lowest form at the site was taken, which needn't be the lowest in the cell. Where hops were searched, it then settled, step by step, into any lower minimum that it reaches with its electrons kept, either over less than 0.2 eV or, if that minimum is no hop away, by a way no higher than its lowest hop. Values are for the settled form unless they say otherwise. Only forms with the H on metal were searched, and a hydroxyl beside trapped electrons may lie lower. Further electrons count as the defect's if a metal within 4.2 Å of the H has a good share of them, so their trap may be a new bond beside it. Some starts at −1 moved metals or an O by 1 to 3 Å to make room for one, and how fast such a form arises is unknown. The learned potential followed up only the first round of those starts, and only where that gave a new or lower form. A formation energy has the Fermi level at the conduction edge, counts O from ½O₂ and H from ½H₂ at rest, and has Kumagai and Oba's correction for a charge's images. A level (q/q′) is the Fermi level at which those charges tie. Levels are counted from the same method's conduction edge in the perfect cell, with its atoms at rest, so a negative one is in the gap and a positive one in the band. That edge is at Γ, from a 2×2×2 mesh. Electrons that spread over more than a quarter of the atoms are the band's, and give no value. Atoms' shares and charges, lengths and harmonic wavenumbers are r²SCAN's. A free energy adds the ideal gas and three modes for each atom that comes or goes, and no other change in the film's vibrations or edges. To see whether the glass itself had relaxed, each full shell's form was undone, with any missing O put back in the best of up to 25 holes. A form one hop away wasn't, and may include such a gain. It's the end of one of the lowest few hops, and others may end lower. In, Ga and Zn count as bonded to O within 2.65, 2.35 and 2.5 Å, and to H within 2.45, 2.2 and 2.25. A bond to O is broken or made if it passes that by 0.15 Å on both sides. Coordinates are in Å from the O, the vacant site, the H or the middle of two H.", "film's_making": "The film is modelled by 7 cubic, periodic and stoichiometric cells of 174 atoms, with no surface and no hydrogen of their own. A learned potential cooled each from a melt, at 30 K/ps from 1,900 to 700 K, at no pressure. Most compositions were cooled more slowly, but those like this one then tend to crystallise. 1 more of this film's cells was dropped for beginning to crystallise. r²SCAN relaxed the cells to zero pressure, though a cube keeps a shear stress of about 1 GPa, and aged them: it put a vacancy (neutral, and +2) or a proton at each O, or a hydride beside each metal atom, relaxed, undid that and relaxed again, and kept any form that was over 0.04 eV lower with no O–O or metal–metal bond. A wider search can still find lower ones. A sputtered or ALD film isn't made so, and its structure may differ.", "known_errors": "At 34 sites r²SCAN's search was repeated with twice the effort and another seed. Of their 60 forms, 49 kept their energy within 0.05 eV. Seven came out lower, by up to 0.4 eV (about 30% of r²SCAN's gap), and four higher, by up to 0.75. Forms in five compositions were relaxed again in cells eight times as large, in r²SCAN at the lower cutoff and with no new search. Some bare vacancies then gave their electrons to the band, and fell by 0.4 to 1.5 eV (30% of r²SCAN's gap or more), so the small cell can hold forms that a film wouldn't. They were all three neutral ones whose filled level lay within 0.3 eV of the conduction edge, three of 13 from there to 0.7, and seven of nine at +1 within 0.6, but none of 13 deeper forms. With electrons kept at the defect, 39 levels moved by 0.05 eV (root mean square; 4% of that gap), and 81 formation energies by 0.06, but 20 others, in which more than five atoms move over 0.5 Å, by 0.18 (15%). At the same structures, 16 r²SCAN levels differed in VASP by 0.04 eV, and 40 formation energies by 0.07 (root mean squares; 3 and 5% of the gap). From each method's conduction edge, 29 levels lay on average 0.57 eV higher in r²SCAN than in the RPA with G₀W₀'s edge, and 0.40 higher in HSE06 (19 and 14% of G₀W₀'s gap). DD-PBE0's and HISS's differed from the RPA's by 2 and 5% of it (root mean squares), though their gaps are 17% wider. Those tests were made before starts that rearrange the film were added at −1. With about twice the starts, that form's energy then stayed within 0.05 eV at 11 of 16 sites, fell at two, by up to 0.7 eV (about half of r²SCAN's gap), and rose at three, by up to 0.5. In cells eight times as large, 20 forms with two electrons trapped beside one H were relaxed again too. Five of the nine whose filled level lay over r²SCAN's conduction edge or within 0.3 eV of it gave them to the band, but none of 11 deeper ones. With their electrons kept, their levels moved by 0.05 eV (root mean square; 3% of r²SCAN's gap). ", "lab_check": "We found no measured thermodynamic level or formation energy of this defect in an amorphous film, so those and their trends with composition are unchecked. In crystalline ZnO, r²SCAN makes H on an O site a shallow donor, as is observed. Five of hydrogen's harmonic wavenumbers in crystalline ZnO and In₂O₃ were 5.3% from measured ones in r²SCAN (root mean square, with the stretches' anharmonicity taken out), which just misses our bar of 5%. This defect's two were 8% low and 5% high. HSE06's gap of amorphous InGaZnO₄ is 21% under measured ones, and DD-PBE0's and HISS's are 8 to 9% over.", "cell": {"atoms": "In60 Zn12 O102", "side_Å": 13.24, "film's_density_g/cm³": 6.63}, "site": "cell 6, site 100 (In2Zn), an O that was chosen at random, apart from its cell's others", "that_O_in_the_perfect_film": {"its_metals_(and_how_many_O_each_has)": "Zn at 1.90 Å (4 O), In at 2.09 Å (6 O), In at 2.22 Å (6 O)", "Bader_charge_e": -1.28, "electron's_potential_energy_over_the_mean_at_O_eV": 0.73, "atoms_within_3.5_Å_xyz": "O 0.00 0.00 0.00; Zn 0.01 -0.95 -1.65; In 1.67 1.24 -0.14; In -2.21 0.14 0.05; Zn -0.69 1.32 2.08; O -1.84 -0.05 -2.11; O 1.11 1.94 1.83; O 0.30 2.93 -0.66; O -2.06 -0.14 2.23; O 2.77 -0.35 1.39; O -2.17 2.09 0.85; O 0.02 -2.57 1.84; O -2.59 -1.93 -0.10; O 2.55 -1.77 -0.92; O -0.10 -2.91 -1.60; In 2.04 -2.32 1.32; O 1.04 -0.32 -3.25"}, "cell's_gap_eV": {"r²SCAN": 1.03, "HSE06": 2.03, "DD-PBE0": 2.66, "HISS": 2.93, "HSE06, relaxed": 2.12}, "calculated_static_permittivity_in_the_correction": 15.4, "charges": [{"charge": "+1", "starting_structures": "26", "hydrogen_is": "H on metal", "hydrogen": [{"nearest_O_Å": 2.718, "its_metals": "Zn at 1.62 Å (3 O), In at 1.90 Å (5 O)", "Bader_charge_e": -0.42}], "from_the_chosen_site_Å": 0.54, "film's_change": {"furthest_move": "In by 0.84 Å", "move_over_0.5_Å": "2 In and 3 O", "bonds_broken": "6 In–O", "bonds_made": "6 In–O"}, "atoms_within_3.5_Å_xyz": "H 0.00 0.00 0.00; Zn -0.37 -0.82 -1.35; In 1.39 1.29 0.15; O -2.19 0.09 -1.61; O -0.42 -2.22 1.61; O 0.56 1.83 2.09; O -0.06 2.81 -0.38; O 2.33 -0.34 1.61; O 2.19 -1.78 -0.70; In -2.99 0.20 0.42; Zn -1.18 1.17 2.58; O 0.61 -0.32 -3.01; O -0.55 -2.81 -1.38; In 1.63 -2.33 1.50; O 3.01 0.89 -1.11", "H's_wavenumbers_cm⁻¹": [1675, 903, 617], "formation_energy_eV": {"r²SCAN": 1.76, "HSE06": 1.77, "DD-PBE0": 2.05, "HISS": 2.39, "HSE06, relaxed": 1.79}, "of_which_the_images'_correction_in_r²SCAN_eV": 0.05, "to_add_for_a_free_energy_eV": {"for its H, against 0.05 bar of H₂": {"100 °C": 0.31}, "note": "Those two gases can't be in equilibrium together. In H₂, water sets a far lower potential for O, which wasn't calculated."}}, {"charge": "0", "starting_structures": "2, of which 2 gave electrons to the conduction band", "no_form": "r²SCAN found none here, and the hybrids weren't tried."}, {"charge": "−1", "starting_structures": "57, of which 55 gave electrons to the conduction band and 1 went to another place or bonding", "hydrogen_is": "H on metal", "hydrogen": [{"nearest_O_Å": 2.56, "its_metals": "In at 1.81 Å (4 O), In at 2.00 Å (5 O)", "Bader_charge_e": -0.44}], "trapped_electrons": {"of_the_highest_filled_level": "In with 4 O has 22% (and gains 0.70 e), Zn with 3 O has 15% (and gains 0.29 e)", "closest_of_those_metals": "In–Zn at 2.62 Å, against 3.14 in the perfect film"}, "from_the_chosen_site_Å": 2.8, "film's_change": {"furthest_move": "O by 1.83 Å", "move_over_0.5_Å": "4 O and 2 In", "bonds_broken": "5 In–O", "bonds_made": "5 In–O"}, "atoms_within_3.5_Å_xyz": "H 0.00 0.00 0.00; In 1.63 0.16 0.78; In -1.65 -0.80 -0.80; O -0.45 -0.09 -2.52; O 0.28 0.27 2.70; O -2.02 -1.60 1.16; O 2.39 -1.48 -0.81; Zn 1.50 -0.75 -2.45; O -0.64 -2.78 -0.90; O 2.33 2.10 0.53; O 2.31 0.98 -2.01; Zn -0.17 1.89 -2.63; O 2.37 -1.27 2.08; O -3.07 0.76 -1.23; In 1.35 -3.20 -0.29", "H's_wavenumbers_cm⁻¹": [1602, 676, 554], "trapped_electrons'_Kohn–Sham_level_eV": {"r²SCAN": 0.22, "HSE06": -0.19, "DD-PBE0": -0.78, "HISS": -0.57, "HSE06, relaxed": -0.42}, "formation_energy_eV": {"r²SCAN": 4.31, "HSE06": 4.08, "DD-PBE0": 3.81, "HISS": 4.2, "HSE06, relaxed": 4.01}, "of_which_the_images'_correction_in_r²SCAN_eV": 0.07, "to_add_for_a_free_energy_eV": {"note": "Those two gases can't be in equilibrium together. In H₂, water sets a far lower potential for O, which wasn't calculated."}}], "level_(+1/−1)_from_the_conduction_edge_eV": {"r²SCAN": 1.27, "HSE06": 1.15, "DD-PBE0": 0.88, "HISS": 0.91, "HSE06, relaxed": 1.11}, "stable_charge_at_the_conduction_edge,_before_any_hop": {"r²SCAN": "+1", "HSE06": "+1", "DD-PBE0": "+1", "HISS": "+1", "HSE06, relaxed": "+1"}, "those_methods_agree_on_it": true, "formation_energy_of_this_site's_vacancy_with_no_H,_before_any_settling_elsewhere,_by_charge_eV": {"+2": {"r²SCAN": 1.44, "HSE06": 1.44, "DD-PBE0": 2.01, "HISS": 2.37, "HSE06, relaxed": 1.5}, "0": {"r²SCAN": 4.49, "HSE06": 4.44, "DD-PBE0": 4.45, "HISS": 5.16, "HSE06, relaxed": 4.41}}, "energy_of_filling_it_from_H₂,_for_each_H,_with_electrons_at_the_conduction_edge_eV": {"from charge 0 to +1": {"r²SCAN": -2.73, "HSE06": -2.67, "DD-PBE0": -2.4, "HISS": -2.77, "HSE06, relaxed": -2.62}, "from charge +2 to +1": {"r²SCAN": 0.32, "HSE06": 0.34, "DD-PBE0": 0.05, "HISS": 0.02, "HSE06, relaxed": 0.29}}, "repeats": [{"method": "r²SCAN in VASP 6.6.1, with its usual PAW potentials (In_d, Ga_d, Zn, O and H), at 600 eV and at the same k-point and structures. Where a filled level lies within 0.5 eV of the conduction edge, the lower of a singlet and a triplet is taken. A charged cell's PBEsol start warns of BRMIX, as it begins from neutral atoms. The gases, the alignment, the gap and the edge are VASP's own, the last two from a run at Γ alone.", "cell's_gap_eV": 1.02, "formation_energy_by_charge_eV": {"+1": 1.78, "−1": 4.31}, "level_(+1/−1)_from_the_conduction_edge_eV": 1.26}], "notes": ["At charge +1, the film doesn't go back once the defect is undone, but in r²SCAN stays 0.15 eV over where it began.", "At charge −1, in r²SCAN and HSE06, the highest filled level lies over the conduction edge or within 0.3 eV of it, so in a larger cell the band may take its electrons."], "note_on_the_runs": "A run of rough relaxations has up to four, with the time of all and the steps of the longest.", "run_times": ["rough r²SCAN relaxations of a search, in our DFT code, 13 runs (174 atoms): 38 to 293 s each on 8 vCPUs (AMD EPYC).", "relaxations with a learned potential, and not DFT (174 atoms): 3 s on one shared H100.", "rough r²SCAN relaxations of a search, in our DFT code, 29 runs (174 atoms): 114 to 1,537 s each on 4 vCPUs (AMD EPYC, Intel Xeon).", "r²SCAN relaxation and single point, in our DFT code, 4 runs (174 atoms): 198 to 300 s each on 8 vCPUs (AMD EPYC, Intel Xeon).", "single points in HSE06, DD-PBE0, HISS, with the search for lower states, in our DFT code, 3 runs (174 atoms): 47 to 55 s each on one H100.", "HSE06 relaxation and single point, in our DFT code, 3 runs (174 atoms): 23 to 43 s each on one H100.", "r²SCAN force constants by finite differences, in our DFT code, 3 runs (174 atoms): 215 to 789 s each on 8 vCPUs (AMD EPYC, Intel Xeon).", "the molecule O₂ in each method, in our DFT code (2 atoms): 76 s on one H200.", "the molecule H₂ in each method, in our DFT code (2 atoms): 63 s on one H200.", "single points in r²SCAN, HSE06, DD-PBE0, HISS, with the search for lower states, in our DFT code (174 atoms): 137 s on one H100.", "single points in HSE06, with the search for lower states, in our DFT code (174 atoms): 40 s on one H100."]}